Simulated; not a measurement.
{"formula": "Sr2Zn", "space_group": "C2/m", "property": "plasma frequency and Fermi velocity", "method": {"name": "r²SCAN", "program": "The DFT code and BoltzTraP2 26.3.1", "known_error": "In our tests on 28 metals, its plasma frequencies missed the measured ones by 13% in the median and were mostly too high, most of all in the magnets Fe and FeSn, at 1.7 and 2.6 times the measured."}, "notes": ["BoltzTraP2 interpolated the bands from 1829 irreducible k-points. The sums over the Fermi surface are at 300 K, without spin–orbit coupling. The plasma frequency is Drude's, unscreened. All electrons are taken to have one mean free path λ, which isn't calculated. Correlations that make electrons heavier are left out.", "These are the figures of the magnetic order that is given, and can change much with that order."], "values": {"plasma_frequency_eV": 2.69, "rms_fermi_velocity_1e5_m_per_s": 3.48, "resistivity_times_mean_free_path_1e-16_ohm_m2": 27.4, "lowest_plasma_frequency_eV": 2.29, "highest_plasma_frequency_eV": 2.87, "resistivity_times_mean_free_path_along_best_axis_1e-16_ohm_m2": 23.7, "resistivity_times_mean_free_path_along_worst_axis_1e-16_ohm_m2": 37.8, "spin_polarisation_of_current_percent": -15}, "structure": {"cell": {"a": 14.523, "b": 4.352, "c": 9.565, "beta": 127.75}, "sites": [["Sr", "4i", 0.0843, 0, 0.3816], ["Sr", "4i", 0.3237, 0, 0.9162], ["Zn", "4i", 0.3961, 0, 0.338]], "relaxed_in": "r²SCAN", "starting_structure": "a calculated one from the Alexandria database"}, "ground_state": {"method": "r²SCAN", "program": "dft", "energy_above_hull_meV_per_atom": null, "magnetic_order": "ferrimagnetic"}, "notes_on_the_results": {"notes": ["The plasma frequency is 2.87 eV at 7° from the normal to the bc plane, 2.86 along b and 2.29 at 7° from c, with a root mean square of 2.69.", "The resistivity times λ is 23.7 × 10⁻¹⁶ Ω m² at 8° from the normal to the bc plane, 24.4 along b and 37.8 at 8° from c, with a harmonic mean of 27.4.", "The mean plasma frequency is 1.75 eV for the majority spin and 2.04 eV for the minority spin, which add in squares. In these sums the two spins have 0.44 and 0.47 states per eV and atom, with root-mean-square velocities of 3.27 and 3.66 × 10⁵ m/s. With one relaxation time, the current's spin polarisation is 15%, in favour of the minority spin.", "The remaining notes are on the crystal's structure and ground state.", "The spin density's absolute value adds up to 0.74 μB per formula unit, and the moments within atomic spheres, without their signs, to 0.08. Before it's relaxed, this state lies 5.0 meV per atom below the one without spin, and 5.1 on a finer k-mesh. DFT often gives a metal weak moments that the real one lacks, so this one's may not be real.", "The energy above the hull has no value, since the competing phases weren't searched for spins that no one atom holds, which could lower them too. Another structure of this formula, one built by analogy with a form of Sr₂Mg, in space group I4/mmm, lies 15 meV per atom below the crystal's state without spin."]}, "run_times": {"this_property": ["r²SCAN single point with band energies, 6 runs (6 atoms, 432 k-points, spin-polarised): from 2.1 min (bands at 104 k-points) to 7.5 min (bands at 320 k-points) on 4 vCPUs (Intel Xeon), summing to 27 min.", "r²SCAN single point with band energies, 2 runs (6 atoms, 432 k-points, spin-polarised): 46 s (bands at 914 k-points) and 69 s (bands at 915 k-points) on 16 vCPUs (Intel Xeon).", "BoltzTraP2, band interpolation and Boltzmann transport, 4 runs (6 atoms): from 6 s (10 bands, 104 irreducible k-points) to 24 s (11 bands, 1,829 irreducible k-points) on 4 vCPUs, summing to 45 s.", "Together these used 2.3 vCPU-hours."]}}